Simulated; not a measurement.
{"material": "amorphous Al₀.₈B₀.₂O₁.₅ on monolayer MoS₂", "family": "amorphous insulators on monolayer channels", "design": {"channel": "MoS2", "host": "Al", "guest": "B", "share": 0.2, "nitrogen": 0}, "what": "one periodic stack of amorphous Al₀.₈B₀.₂O₁.₅ and monolayer MoS₂, with two interfaces", "formula": "Al45Mo12B11H8O88S24", "method": "A stack is periodic, with one perfect trigonal prismatic sheet of 12 formula units between the two faces of a film of the insulator. The film was melted and quenched alone by the learned potential PET-MAD, with every mass set to 25 u, and four hydrogens on each face, which extra anions balance (two H₂O in an oxide). Restraints kept it within 21 Å, the anions apart, and each hydrogen on an anion near its face. That potential, with D3's dispersion, laid the sheet on the film and set the stack's height. Then r²SCAN+rVV10 relaxed its atoms for up to about eight steps at Γ, and r²SCAN at one other k-point lined up the sheet and the film's middle by the potentials at their atoms. The insulator's edges are medians over 6 cells of the glass alone, which PET-MAD quenched and r²SCAN relaxed. They are from PBE0 with 1/ε∞ of exact exchange, in one snapshot of PET-MAD's zero-point and 300 K vibrations. The sheet is cut from the 2H crystal, as r²SCAN+rVV10 relaxes that. Its edges are the free sheet's in HSE06, each moved as spin–orbit coupling moves r²SCAN's. The code is our DFT code, but for the crystal, the spin–orbit shifts and the glass's ε∞, which are VASP's.", "check_against_measurements": {"summary": "This method failed its check, against 20 barriers for holes by photoemission on MoS₂ and WS₂ of one or more layers. A change of insulator was 1.31 eV off (root mean square), where 0.5 was allowed and predicting no change gives 1.28. The values were 1.0 eV off, and the worst, one each of TiO₂ and ZnO, 2.5 eV. Three changes of channel on silica were 0.95 eV off, against 0.57. Six conduction edges by internal photoemission were from 0.4 eV too low to 1.4 eV too high. These figures are from before hydrogen was tethered to the anions in the melt. The channel's gap, which the barrier for electrons subtracts, is unchecked, as are the density, the permittivity and the bonds.", "properties": {}}, "caveats": ["The barriers rest on the dipoles of the film's faces, which the potential and the assumed amount of hydrogen set, and the standard errors leave that out. The potential feels no long-range field, and nothing keeps a film unpolarised. So a stack's barriers are for the film's middle, between faces whose own can differ by 2 eV. An insulator that is grown on a sheet may meet it quite differently, and its screening of the sheet's gap isn't included.", "A stack has a gap if r²SCAN gives it over 0.3 eV at its one k-point. The others are averaged in, and the mean is unsound if they are the majority.", "By our own rule, a cell is partly crystallised if its cations' strongest Bragg peak is over half a perfect crystal's. Glassy ones have 0.15 to 0.4 of it, and some lie between.", "The hybrid's gaps of these glasses can miss those of real films by about 2 eV either way. Silica's is 9.9 eV against a measured 8.9 (Afanas'ev and Stesmans, 2000).", "The quick quench leaves defects in some films, such as molecules of water, or silicon with under four anions."], "against_photoemission": "This very pair wasn't compared. In the check's Al₂O₃ on monolayer MoS₂, the insulator's conduction edge over the channel's valence edge is 0.31 eV above one group's measured value, and the barrier for holes is 0.61 eV below one group's measured value. In the check's Al₂O₃ on multilayer MoS₂, the barrier for holes is within 0.1 eV of the median of 2 series of measurements (whose values span 0.0 eV). This design may miss by another amount.", "this_stack": {"electron_barrier_ev": 3.292, "hole_barrier_ev": 2.302, "r2scan_gap_at_one_k_point_ev": 2.079}, "mean_of_all_stacks": {"electron_barrier_ev": 2.609, "hole_barrier_ev": 2.985, "percent_with_a_gap": 100.0}, "partly_crystallised": false, "strongest_bragg_peak_of_the_cations": 0.422, "closest_pair_across_without_hydrogen": {"atoms": "S–Al", "angstrom": 2.8}, "hydrogens_on_no_anion": 0, "oxygens_with_two_or_more_hydrogens": 1, "quench_ps": 13.8, "structure_from_learned_potential": {"lattice_angstrom": [[11.0, 0.0, 0.0], [-5.5, 9.526, 0.0], [0.0, 0.0, 25.565]], "sites_fractional": [["Mo", 0.162, 0.6935, 0.064], ["S", 0.8265, 0.3573, 0.0042], ["S", 0.8285, 0.3596, 0.1255], ["Mo", 0.3297, 0.0251, 0.0638], ["S", 0.9944, 0.6916, 0.0028], ["S", 0.9953, 0.6941, 0.1247], ["Mo", 0.1614, 0.1918, 0.063], ["S", 0.828, 0.8602, 0.0034], ["S", 0.8294, 0.8594, 0.1245], ["Mo", 0.3284, 0.5268, 0.0642], ["S", 0.9944, 0.1931, 0.003], ["S", 0.9959, 0.1923, 0.1247], ["Mo", 0.4954, 0.8599, 0.064], ["S", 0.1614, 0.5261, 0.004], ["S", 0.1612, 0.5272, 0.1249], ["Mo", 0.4955, 0.3582, 0.064], ["S", 0.1649, 0.0263, 0.0023], ["S", 0.1621, 0.0257, 0.1238], ["Mo", 0.6619, 0.6933, 0.0639], ["S", 0.3295, 0.3607, 0.0031], ["S", 0.3276, 0.3576, 0.1239], ["Mo", 0.8283, 0.0258, 0.0642], ["S", 0.4946, 0.693, 0.0033], ["S", 0.4961, 0.6948, 0.124], ["Mo", 0.6613, 0.1912, 0.065], ["S", 0.3293, 0.8588, 0.0028], ["S", 0.3287, 0.8598, 0.125], ["Mo", 0.8283, 0.5258, 0.0642], ["S", 0.497, 0.1921, 0.0035], ["S", 0.4942, 0.1916, 0.1252], ["Mo", 0.9952, 0.8592, 0.0632], ["S", 0.6615, 0.526, 0.0035], ["S", 0.6614, 0.526, 0.1248], ["Mo", 0.9947, 0.3589, 0.0644], ["S", 0.6621, 0.0262, 0.0034], ["S", 0.662, 0.0252, 0.1254], ["O", 0.6223, 0.1718, 0.726], ["Al", 0.2464, 0.2024, 0.441], ["O", 0.2571, 0.8183, 0.2709], ["O", 0.5335, 0.0814, 0.628], ["O", 0.537, 0.1826, 0.3061], ["O", 0.4891, 0.7078, 0.5013], ["O", 0.0214, 0.2932, 0.8671], ["O", 0.1107, 0.3435, 0.7643], ["O", 0.6991, 0.7753, 0.5539], ["O", 0.2089, 0.7976, 0.7953], ["O", 0.3841, 0.4301, 0.8227], ["O", 0.0307, 0.3317, 0.3355], ["O", 0.4115, 0.3781, 0.4394], ["O", 0.1384, 0.162, 0.4977], ["Al", 0.9599, 0.2858, 0.8047], ["Al", 0.2914, 0.9707, 0.4862], ["O", 0.8482, 0.1436, 0.4144], ["O", 0.3977, 0.1595, 0.6982], ["B", 0.2175, 0.6818, 0.263], ["O", 0.0846, 0.5903, 0.7442], ["Al", 0.2787, 0.2167, 0.6825], ["O", 0.4918, 0.8529, 0.594], ["Al", 0.7069, 0.3374, 0.7572], ["Al", 0.9807, 0.9461, 0.6946], ["Al", 0.819, 0.7714, 0.5986], ["O", 0.3433, 0.4037, 0.7029], ["Al", 0.4542, 0.8046, 0.4557], ["O", 0.9287, 0.636, 0.8417], ["O", 0.1332, 0.5368, 0.4805], ["O", 0.267, 0.6082, 0.6828], ["O", 0.119, 0.1269, 0.7165], ["O", 0.8849, 0.8988, 0.761], ["O", 0.7022, 0.6787, 0.7954], ["O", 0.6838, 0.6728, 0.4478], ["Al", 0.295, 0.4396, 0.7657], ["Al", 0.6907, 0.2015, 0.3358], ["Al", 0.0052, 0.2072, 0.7112], ["Al", 0.9828, 0.1609, 0.4626], ["Al", 0.6975, 0.8213, 0.4827], ["O", 0.3414, 0.6182, 0.7857], ["B", 0.8181, 0.7468, 0.768], ["O", 0.3237, 0.095, 0.4337], ["O", 0.9844, 0.3382, 0.678], ["Al", 0.0017, 0.4729, 0.3323], ["O", 0.0779, 0.1498, 0.2992], ["O", 0.9794, 0.4513, 0.5567], ["Al", 0.8301, 0.523, 0.3848], ["Al", 0.7323, 0.9246, 0.3096], ["Al", 0.279, 0.71, 0.7458], ["O", 0.7626, 0.5902, 0.6053], ["O", 0.1172, 0.8965, 0.5036], ["Al", 0.5873, 0.0446, 0.5611], ["B", 0.4414, 0.3909, 0.3855], ["O", 0.3434, 0.6707, 0.3995], ["Al", 0.848, 0.4637, 0.8624], ["O", 0.88, 0.972, 0.4837], ["O", 0.5293, 0.6826, 0.8807], ["O", 0.5299, 0.3207, 0.6153], ["O", 0.2332, 0.8211, 0.6248], ["O", 0.3789, 0.2352, 0.8888], ["O", 0.9747, 0.462, 0.9027], ["Al", 0.1575, 0.33, 0.2945], ["O", 0.1997, 0.3967, 0.2296], ["O", 0.0111, 0.6437, 0.6557], ["O", 0.0261, 0.5816, 0.3888], ["Al", 0.9926, 0.9659, 0.2954], ["O", 0.6, 0.7592, 0.3308], ["Al", 0.0248, 0.6771, 0.7851], ["Al", 0.4936, 0.3548, 0.8439], ["Al", 0.3695, 0.5738, 0.8532], ["O", 0.0212, 0.2254, 0.5831], ["Al", 0.5383, 0.2545, 0.5506], ["O", 0.2232, 0.2275, 0.619], ["O", 0.8992, 0.0466, 0.6713], ["O", 0.3943, 0.8834, 0.7136], ["O", 0.8923, 0.6873, 0.7454], ["Al", 0.574, 0.2372, 0.6662], ["O", 0.2149, 0.5206, 0.8877], ["O", 0.094, 0.5719, 0.2798], ["O", 0.1, 0.1932, 0.4061], ["O", 0.5125, 0.5295, 0.369], ["B", 0.3319, 0.5404, 0.2482], ["Al", 0.4125, 0.117, 0.369], ["O", 0.558, 0.4231, 0.5279], ["O", 0.6713, 0.4191, 0.8845], ["O", 0.8468, 0.7922, 0.8856], ["O", 0.3881, 0.0331, 0.8045], ["O", 0.8143, 0.6547, 0.3548], ["Al", 0.5988, 0.4883, 0.464], ["O", 0.4964, 0.5862, 0.6132], ["O", 0.5798, 0.1139, 0.3918], ["Al", 0.5208, 0.7242, 0.5681], ["B", 0.1587, 0.2974, 0.5993], ["O", 0.2042, 0.9314, 0.8671], ["O", 0.3183, 0.659, 0.2394], ["Al", 0.8976, 0.0602, 0.6045], ["O", 0.4555, 0.5462, 0.2308], ["B", 0.8361, 0.9856, 0.7874], ["B", 0.2056, 0.8929, 0.2977], ["O", 0.2779, 0.9702, 0.3393], ["O", 0.8153, 0.3852, 0.3395], ["O", 0.7328, 0.4247, 0.694], ["Al", 0.6879, 0.7661, 0.8511], ["O", 0.8866, 0.1208, 0.7695], ["B", 0.2706, 0.9235, 0.824], ["Al", 0.8654, 0.2667, 0.5581], ["O", 0.8336, 0.7786, 0.667], ["Al", 0.583, 0.4905, 0.593], ["Al", 0.6704, 0.0529, 0.4322], ["O", 0.3021, 0.8254, 0.4579], ["B", 0.0342, 0.4394, 0.5109], ["Al", 0.1816, 0.6524, 0.4297], ["Al", 0.337, 0.5125, 0.6517], ["O", 0.626, 0.8711, 0.4236], ["O", 0.0859, 0.8872, 0.2799], ["Al", 0.4075, 0.9023, 0.6424], ["O", 0.7502, 0.9366, 0.8276], ["O", 0.7551, 0.0921, 0.3142], ["Al", 0.6906, 0.6917, 0.3764], ["Al", 0.2221, 0.087, 0.8897], ["O", 0.7011, 0.437, 0.4311], ["Al", 0.4431, 0.0554, 0.7406], ["O", 0.2232, 0.439, 0.6], ["O", 0.6908, 0.2428, 0.5485], ["Al", 0.9571, 0.1488, 0.3592], ["O", 0.1023, 0.8896, 0.6787], ["Al", 0.0713, 0.5196, 0.6794], ["O", 0.8788, 0.9523, 0.3491], ["Al", 0.426, 0.6266, 0.3504], ["O", 0.9614, 0.2924, 0.4954], ["O", 0.9561, 0.9422, 0.5821], ["O", 0.7656, 0.0801, 0.5764], ["B", 0.0738, 0.4277, 0.8878], ["O", 0.0552, 0.064, 0.888], ["O", 0.3973, 0.2761, 0.3568], ["O", 0.5816, 0.9872, 0.4929], ["Al", 0.0326, 0.9844, 0.5182], ["O", 0.4213, 0.0804, 0.533], ["O", 0.3081, 0.4992, 0.3066], ["Al", 0.8354, 0.6087, 0.6743], ["B", 0.1185, 0.7922, 0.6522], ["O", 0.8438, 0.3603, 0.8035], ["O", 0.5796, 0.35, 0.7897], ["O", 0.8326, 0.9109, 0.2552], ["H", 0.221, 0.3551, 0.2002], ["H", 0.5324, 0.2544, 0.2864], ["H", 0.506, 0.6224, 0.2068], ["H", 0.8189, 0.8923, 0.2182], ["H", 0.8881, 0.7334, 0.8705], ["H", 0.0408, 0.1446, 0.8865], ["H", 0.6544, 0.4084, 0.9218], ["H", 0.923, 0.8926, 0.8887]]}, "structure_after_r2scan": {"lattice_angstrom": [[11.0, 0.0, 0.0], [-5.5, 9.526, 0.0], [0.0, 0.0, 25.565]], "sites_fractional": [["Mo", 0.1699, 0.726, 0.0625], ["S", 0.8343, 0.3909, 0.0028], ["S", 0.8379, 0.3935, 0.1243], ["Mo", 0.3383, 0.0589, 0.062], ["S", 0.0028, 0.7234, 0.0006], ["S", 0.0036, 0.7272, 0.1233], ["Mo", 0.1699, 0.225, 0.06], ["S", 0.8353, 0.8928, 0.0009], ["S", 0.8376, 0.8921, 0.1225], ["Mo", 0.336, 0.5592, 0.0623], ["S", 0.0019, 0.2265, 0.0003], ["S", 0.0048, 0.2251, 0.1225], ["Mo", 0.5034, 0.8925, 0.0627], ["S", 0.1696, 0.56, 0.0017], ["S", 0.1695, 0.5594, 0.1235], ["Mo", 0.5036, 0.3919, 0.0621], ["S", 0.1738, 0.0578, 0.9994], ["S", 0.1697, 0.059, 0.1217], ["Mo", 0.6693, 0.7255, 0.0619], ["S", 0.3384, 0.3945, 0.0001], ["S", 0.3343, 0.3891, 0.1215], ["Mo", 0.8368, 0.0593, 0.062], ["S", 0.5023, 0.7263, 0.0013], ["S", 0.5034, 0.7259, 0.1231], ["Mo", 0.67, 0.2254, 0.0639], ["S", 0.3375, 0.8916, 0.0011], ["S", 0.3367, 0.8926, 0.1237], ["Mo", 0.8366, 0.5594, 0.0627], ["S", 0.5065, 0.2261, 0.0017], ["S", 0.5023, 0.2254, 0.1241], ["Mo", 0.0035, 0.8915, 0.0609], ["S", 0.6701, 0.5592, 0.0012], ["S", 0.6693, 0.5591, 0.1234], ["Mo", 0.0034, 0.3927, 0.0625], ["S", 0.6696, 0.0599, 0.0016], ["S", 0.6708, 0.058, 0.1241], ["O", 0.619, 0.1628, 0.7266], ["Al", 0.2444, 0.1947, 0.4413], ["O", 0.2578, 0.8169, 0.2693], ["O", 0.5299, 0.0715, 0.6286], ["O", 0.5363, 0.1758, 0.3068], ["O", 0.4879, 0.7011, 0.5017], ["O", 0.0138, 0.2789, 0.8675], ["O", 0.1074, 0.3341, 0.7651], ["O", 0.6968, 0.765, 0.5541], ["O", 0.2057, 0.789, 0.7968], ["O", 0.3812, 0.4195, 0.8227], ["O", 0.0322, 0.3279, 0.3353], ["O", 0.4101, 0.3699, 0.4398], ["O", 0.1358, 0.1534, 0.498], ["Al", 0.9559, 0.276, 0.8049], ["Al", 0.289, 0.963, 0.4865], ["O", 0.8473, 0.1369, 0.4146], ["O", 0.3942, 0.1498, 0.699], ["B", 0.2193, 0.6802, 0.2633], ["O", 0.082, 0.5814, 0.7454], ["Al", 0.2754, 0.2069, 0.6828], ["O", 0.4892, 0.8434, 0.5946], ["Al", 0.7035, 0.3285, 0.7576], ["Al", 0.9789, 0.938, 0.6953], ["Al", 0.8162, 0.7627, 0.5994], ["O", 0.3398, 0.3944, 0.7031], ["Al", 0.4527, 0.798, 0.4562], ["O", 0.9251, 0.6256, 0.8429], ["O", 0.1331, 0.5277, 0.4808], ["O", 0.2642, 0.5991, 0.6837], ["O", 0.1169, 0.1186, 0.7176], ["O", 0.8824, 0.8907, 0.7617], ["O", 0.6984, 0.6703, 0.7953], ["O", 0.6811, 0.6643, 0.4479], ["Al", 0.2916, 0.43, 0.7661], ["Al", 0.6902, 0.1958, 0.3364], ["Al", 0.003, 0.1986, 0.7117], ["Al", 0.9809, 0.1528, 0.4627], ["Al", 0.6953, 0.813, 0.4827], ["O", 0.3376, 0.6079, 0.7868], ["B", 0.8154, 0.7389, 0.7684], ["O", 0.3213, 0.087, 0.434], ["O", 0.9834, 0.3301, 0.6783], ["Al", 0.0023, 0.4686, 0.3326], ["O", 0.0798, 0.1477, 0.2979], ["O", 0.9778, 0.4438, 0.5571], ["Al", 0.8305, 0.5162, 0.3858], ["Al", 0.7325, 0.9194, 0.311], ["Al", 0.2762, 0.7013, 0.7471], ["O", 0.7604, 0.5818, 0.6063], ["O", 0.1149, 0.8881, 0.504], ["Al", 0.5859, 0.0364, 0.562], ["B", 0.4397, 0.382, 0.3858], ["O", 0.3424, 0.663, 0.4], ["Al", 0.8441, 0.4532, 0.8633], ["O", 0.8775, 0.9637, 0.4841], ["O", 0.5257, 0.6708, 0.8813], ["O", 0.5277, 0.3117, 0.6159], ["O", 0.2309, 0.8118, 0.6254], ["O", 0.3748, 0.2267, 0.89], ["O", 0.9715, 0.4504, 0.9029], ["Al", 0.1584, 0.3272, 0.2938], ["O", 0.2007, 0.3957, 0.2285], ["O", 0.0089, 0.6352, 0.6569], ["O", 0.0256, 0.5751, 0.3897], ["Al", 0.9934, 0.9642, 0.2947], ["O", 0.6016, 0.7521, 0.3318], ["Al", 0.0218, 0.6677, 0.7864], ["Al", 0.4902, 0.3448, 0.8446], ["Al", 0.3659, 0.5619, 0.8538], ["O", 0.0185, 0.2171, 0.5836], ["Al", 0.5364, 0.246, 0.5512], ["O", 0.2189, 0.2163, 0.6196], ["O", 0.8983, 0.0386, 0.6718], ["O", 0.3911, 0.874, 0.7145], ["O", 0.8909, 0.68, 0.7464], ["Al", 0.5706, 0.2272, 0.6667], ["O", 0.2109, 0.504, 0.8886], ["O", 0.0967, 0.5708, 0.2811], ["O", 0.0995, 0.1876, 0.4063], ["O", 0.5104, 0.5207, 0.369], ["B", 0.3328, 0.5382, 0.2476], ["Al", 0.4115, 0.1094, 0.3694], ["O", 0.557, 0.4149, 0.5286], ["O", 0.6674, 0.4082, 0.8855], ["O", 0.8432, 0.7835, 0.8863], ["O", 0.3852, 0.0252, 0.8056], ["O", 0.8147, 0.6472, 0.3552], ["Al", 0.5969, 0.48, 0.4647], ["O", 0.4949, 0.5778, 0.6141], ["O", 0.5787, 0.1072, 0.3923], ["Al", 0.5188, 0.7154, 0.5684], ["B", 0.1566, 0.2882, 0.5995], ["O", 0.2007, 0.924, 0.8685], ["O", 0.3201, 0.6575, 0.2395], ["Al", 0.8956, 0.0517, 0.605], ["O", 0.4562, 0.5448, 0.229], ["B", 0.8322, 0.9763, 0.7877], ["B", 0.2058, 0.8901, 0.2971], ["O", 0.2763, 0.9629, 0.3397], ["O", 0.8158, 0.3793, 0.3401], ["O", 0.7297, 0.4165, 0.6949], ["Al", 0.6841, 0.756, 0.8515], ["O", 0.8829, 0.1114, 0.7697], ["B", 0.2672, 0.9158, 0.8253], ["Al", 0.8641, 0.2586, 0.5588], ["O", 0.8309, 0.7703, 0.6678], ["Al", 0.5811, 0.4816, 0.5937], ["Al", 0.6695, 0.0464, 0.433], ["O", 0.3005, 0.8177, 0.4585], ["B", 0.0326, 0.4313, 0.5113], ["Al", 0.1809, 0.6445, 0.4303], ["Al", 0.3346, 0.5045, 0.6521], ["O", 0.6239, 0.8649, 0.4241], ["O", 0.0877, 0.887, 0.2787], ["Al", 0.405, 0.8924, 0.6431], ["O", 0.7447, 0.9261, 0.8276], ["O", 0.7558, 0.0874, 0.3149], ["Al", 0.6882, 0.6795, 0.3764], ["Al", 0.217, 0.0793, 0.891], ["O", 0.6995, 0.4298, 0.4314], ["Al", 0.4399, 0.0463, 0.7417], ["O", 0.2229, 0.43, 0.5999], ["O", 0.6892, 0.2349, 0.55], ["Al", 0.9574, 0.1454, 0.3591], ["O", 0.1002, 0.8822, 0.6787], ["Al", 0.069, 0.5115, 0.6807], ["O", 0.8822, 0.9511, 0.349], ["Al", 0.4261, 0.6203, 0.3509], ["O", 0.9589, 0.2837, 0.496], ["O", 0.9531, 0.9331, 0.5826], ["O", 0.7634, 0.0711, 0.5773], ["B", 0.0694, 0.414, 0.8883], ["O", 0.0495, 0.0544, 0.8878], ["O", 0.3951, 0.2676, 0.3569], ["O", 0.581, 0.9809, 0.4938], ["Al", 0.0301, 0.9757, 0.5185], ["O", 0.4188, 0.0731, 0.5332], ["O", 0.3096, 0.4956, 0.3058], ["Al", 0.8328, 0.5999, 0.6751], ["B", 0.1163, 0.7837, 0.6528], ["O", 0.8404, 0.3508, 0.804], ["O", 0.5767, 0.3397, 0.7908], ["O", 0.8307, 0.9061, 0.2557], ["H", 0.2259, 0.3551, 0.1999], ["H", 0.5298, 0.2448, 0.2859], ["H", 0.5087, 0.6274, 0.2079], ["H", 0.8168, 0.8917, 0.2185], ["H", 0.8838, 0.7235, 0.8718], ["H", 0.0336, 0.1343, 0.8853], ["H", 0.6463, 0.3854, 0.9221], ["H", 0.9199, 0.8845, 0.8886]]}, "definitions": "The barrier for holes is the channel's valence edge less the insulator's, and that for electrons is the insulator's conduction edge less the channel's. By our own rule, the glass's valence edge passes over one filled level for every 20 anions, which in oxides usually puts it 0.2 to 0.7 eV under the highest, and with nitrogen can put it further. Its conduction edge passes over up to as many empty levels that are spread over fewer than ten atoms.", "run_times": ["r²SCAN and HSE06 on the channel in our DFT code, 2 runs (3 to 12 atoms): 8 to 30 s each on 16 vCPUs (AMD EPYC, Intel Xeon).", "melt, quench and vibrations of the glass with PET-MAD, 6 runs (125 atoms): 2,218 to 2,417 s each on 4 vCPUs (AMD EPYC).", "r²SCAN relaxation of the glass in our DFT code, 6 runs (125 atoms): 104 to 280 s each on 16 vCPUs (AMD EPYC).", "levels of the glass in our DFT code, once with HSE06 and twice with dielectric-dependent PBE0, 6 runs (125 atoms): 142 to 406 s each on 16 vCPUs (AMD EPYC, Intel Xeon).", "melt and quench of the film with PET-MAD, 16 runs (152 atoms): 932 to 2,640 s each on 4 vCPUs (AMD EPYC, Intel Xeon).", "relaxation of the sheet on the film with PET-MAD and D3, 16 runs (188 atoms): 267 to 714 s each on 4 vCPUs (AMD EPYC, Intel Xeon).", "r²SCAN+rVV10 relaxation of the stack in our DFT code, 16 runs (188 atoms): 43 to 129 s each on 16 vCPUs (AMD EPYC, Intel Xeon)."]}